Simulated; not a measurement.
{"formula": "NbNiP8", "space_group": "P-31c", "property": "electric field gradients and quadrupole couplings", "method": {"name": "r²SCAN", "program": "our DFT code", "known_error": "In our tests on 74 crystals, none a known magnet or with a U, 83 quadrupole couplings lay typically 10% from the measured ones, but small ones can be far off, and in four salts with nearly degenerate d orbitals Fe's Mössbauer splittings were mostly 1.6 to 3 times too large."}, "notes": ["The gradients are for atoms at rest. Vzz is the tensor's principal value of largest size. A coupling is the size of eQVzz/h, for the isotope's tabulated quadrupole moment Q (Stone, IAEA, INDC(NDS)-0833, 2021). A site's number counts its element's sites in the structure's order.", "The gradient at Ni is less sure than the known error says. In our repeats of gradients over 0.3 × 10²¹ V/m² that passed our other checks, our DFT code's and VASP's sizes differed by over a quarter at 17 of 48 sites of Ni and 12 of 44 of Ir, against 4% of all others.", "The gradients are those of the magnetic state, whose order, uneven filling of the orbitals or slight distortion can give a site a gradient or an asymmetry that the structure's symmetry forbids. Where it makes a site's atoms differ, the largest is given. An NQR line leaves out the hyperfine field of that order, which would split it."], "caution": "Some of these results are doubtful; see the notes after them.", "values": {"sites": {"Nb": {"Vzz_1e21_V_per_m2": 1.89, "asymmetry": 0.0, "Vzz_axis": "along c (towards a neighbouring P)", "isotope": "93Nb", "quadrupole_coupling_size_MHz": 14.6, "highest_NQR_line_MHz": 2.43}, "Ni": {"Vzz_1e21_V_per_m2": 0.24, "asymmetry": 0.0, "isotope": "61Ni", "quadrupole_coupling_size_MHz": 0.927, "highest_NQR_line_MHz": 0.463}, "P1": {"Vzz_1e21_V_per_m2": -5.71, "asymmetry": 0.0}, "P2": {"Vzz_1e21_V_per_m2": -5.68, "asymmetry": 0.86}}}, "structure": {"cell": {"a": 6.313, "c": 8.885}, "sites": [["Nb", "2c", "1/3", "2/3", 0.25], ["Ni", "2b", 0, 0, 0], ["P", "4f", "1/3", "2/3", 0.5411], ["P", "12i", 0.05, 0.3195, 0.6519]], "relaxed_in": "r²SCAN", "starting_structure": "a guess, made by putting other elements into another crystal's structure, and relaxing or resizing it with learned potentials"}, "ground_state": {"method": "r²SCAN", "program": "our DFT code", "energy_above_hull_meV_per_atom": 10, "magnetic_order": "ferromagnetic"}, "notes_on_the_results": {"notes": ["By Löwdin's projections, Nb's d orbitals hold 4.42 electrons, and dxy + dx²−y² − (dxz + dyz)/2 − dz² is +0.09, with z along the axis of Vzz. These counts move charge from anions to cations, so they compare only between sites with like neighbours, and to about 0.03 electron. A positive imbalance makes Vzz more positive, but uneven p orbitals, which aren't counted, often outweigh it.", "At Ni, P1 and P2, a coarser mesh of k-points may change the gradient by up to a quarter, or by 0.04 × 10²¹ V/m² where it is small.", "Where the asymmetry is near 1, Vzz's sign and axis say little.", "The remaining notes are on the crystal's structure and ground state.", "DFT often gives a metal weak moments that the real one lacks, so this one's may not be real."]}, "run_times": {"this_property": ["Our DFT code, r²SCAN single point with electric field gradients, 2 runs (20 atoms, spin-polarised): 53 s (384 k-points) and 75 s (700 k-points) on 16 vCPUs (AMD EPYC).", "Our DFT code, r²SCAN single point (20 atoms, 384 k-points, spin-polarised): 67 s on 16 vCPUs (AMD EPYC).", "Together these used 52 vCPU-minutes."]}}